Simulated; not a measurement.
{"material": "amorphous Al₆₆Si₂₄Ta₁₀ oxide", "family": "silicate, aluminate and oxynitride glasses", "design": {"Al": 66, "Mg": 0, "Sr": 0, "La": 0, "Y": 0, "Sc": 0, "Ta": 10, "Ti": 0, "nitrogen": 0}, "nominal_atomic_percent": {"Al": 24.27, "Si": 8.82, "Ta": 3.68, "O": 63.23}, "method": "A learned potential (a NEP fitted to r²SCAN) cooled 16 melts of about 400 atoms from 3430 K at 7 K/ps in LAMMPS. Anions were kept from pairing in the melts, and any percentage of N in the name is of the anions. The densities and neighbours are the potential's, at 300 K, over the 16 that stayed amorphous. The mean coordination counts the anions around a cation, which lie within 2.4 Å of Al, 2.1 Å of Si and 2.6 Å of Ta. The neighbours are counted in the same way. The rest are means over small cells, which the potential quenched faster. r²SCAN in the DFT code relaxed the atoms without spin, in a cell whose volume the potential had set, and HSE06 was run on the result. A gap lies between a cell's highest filled and lowest empty levels at Γ, so tail and defect states count. The formation energy is from the elements' crystals and O₂ and N₂ molecules, with no correction. The quench is many orders of magnitude faster than any real melt's, and the glass has no hydrogen or pores, so a deposited film may be denser or lighter. This composition may crystallise or unmix when it is really melted.", "check_against_measurements": {"summary": "This method's density was compared with 56 measurements on bulk silicate, aluminate and oxynitride glasses, of which 23 were new after the potential's last refit. It was 4% low on average and 11% low at worst, in the only glass with Ta, and a change between two glasses was off by 3.7% (root mean square). Only one glass had Ti, and every one with nitrogen also had Mg, Sr, Sc, Y or La. The number density is the same quantity over the known mean mass, so it has the same errors. No deposited film was compared, and nor was any gap, formation energy or coordination number.", "properties": {"density": {"bar": "met", "least_change_taken_as_resolved": "8%"}, "number density": {"bar": "met", "least_change_taken_as_resolved": "8%"}}}, "density_g_per_cm3": {"mean": 3.331, "standard_error": 0.014}, "atoms_per_nm3": {"mean": 77.712, "standard_error": 0.269}, "mean_coordination": {"mean": 4.412, "standard_error": 0.009}, "formation_energy_ev_per_atom": {"mean": -3.029, "standard_error": 0.005}, "r2scan_gap_ev": {"mean": 4.146, "standard_error": 0.147}, "hse06_gap_ev": {"mean": 5.315, "standard_error": 0.146}, "each_glass_density_g_per_cm3": [3.359, 3.431, 3.334, 3.335, 3.306, 3.394, 3.257, 3.284, 3.224, 3.302, 3.393, 3.364, 3.342, 3.399, 3.279, 3.287], "neighbours": {"Al": {"O": {"number": 4.418, "distance_angstrom": 1.822}}, "Si": {"O": {"number": 4.007, "distance_angstrom": 1.631}}, "Ta": {"O": {"number": 5.343, "distance_angstrom": 1.983}}}, "small_cells": {"asked": 6, "relaxed": 6, "with_hse06": 6, "whose_relaxation_ended_early": 0, "with_crystalline_order": 0}, "run_times": ["a learned potential's quench at 7 K/ps in LAMMPS, 4 melts to a run, 4 runs (400 to 402 atoms): 3,631 to 4,289 s each on 4 vCPUs (AMD EPYC).", "a learned potential's quench of 6 small cells in LAMMPS (79 atoms): 223 s on 4 vCPUs (AMD EPYC).", "r²SCAN relaxation, 6 runs (79 atoms): 27 to 68 s each on 16 vCPUs (AMD EPYC).", "r²SCAN single point, 6 runs (79 atoms): 6 to 11 s each on 16 vCPUs (AMD EPYC, Intel Xeon).", "HSE06 single point, 6 runs (79 atoms): 13 to 36 s each on 16 vCPUs (AMD EPYC, Intel Xeon)."]}